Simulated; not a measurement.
{"formula": "RbCr2HfO8", "space_group": "C2/m", "property": "orbital make-up of the electronic states", "method": {"name": "r²SCAN+U (U = 1 eV on Cr), with Löwdin's projections of the states", "program": "our DFT code", "known_error": "In our tests on eleven compounds of Cr to Ni, VASP's U, which acts on other orbitals than our DFT code's, gave the d states 1 to 9 points more of the valence edge, in one made the lowest empty state another band's, and moved the d states' centre up by up to 0.4 eV and the anion's p down by up to 0.6 in the five where those were compared, while another choice of orbitals often changes a share by 10 to 60% of itself."}, "notes": ["Our DFT code projects the states on free atoms' orbitals, made orthogonal by Löwdin's method, and our own script averages over energy, so counts and shares are approximate.", "A shell's centre is the mean energy of the middle 80% of its filled states, over all its element's atoms, and its marks are the means around their 10% and 90% points. Its count includes its share of the bonds, so a formally empty shell has one too.", "What a shell has below the lowest energy that is counted, as in the 2s bands of N, O and F, is left out, so its count can be short.", "Energies are from the Fermi level, and states are counted down to −12 eV, or −17 for Rb 4p. A shell may have gaps between its marks, so its centre is a mean and needn't be a level. Weight in a distant band can pull a mark far out, and the centre too.", "The U lowers the filled states of the shell that it acts on and raises the empty ones, so these figures depend on its size.", "Densities of states are of both spins, and are converged to about 5%, except beside narrow peaks and in dips. Those at the Fermi level are averaged over about 0.1 eV, so beside a steep edge they take in its tail.", "The empty d shell of Rb isn't projected on, though those of Ca, Sr and Ba are. So the other atoms' figures take in part of that weight, and can read up to about a fifth higher than they would beside one of those three.", "The rest of the states lies in shells that aren't named, such as most elements' outer s, or in no orbital, as between the atoms. Most metals' empty p shells aren't projected on, so their neighbours' counts and shares take in part of that weight.", "These states are calculated without spin–orbit coupling, which would split Hf 5d and Rb 4p.", "The remaining notes are on the crystal's structure and ground state.", "r²SCAN+U can choose the wrong magnetic order, or give one to a crystal that really has none."], "caution": "The crystal's structure or ground state is in some doubt; see the notes after the results.", "structure": {"cell": {"a": 9.253, "b": 5.638, "c": 8.086, "beta": 93.91}, "sites": [["Rb", "2a", 0, 0, 0], ["Cr", "4i", 0.3631, 0, 0.7154], ["Hf", "2c", 0, 0, 0.5], ["O", "4i", 0.2129, 0, 0.587], ["O", "4i", 0.3215, 0, 0.904], ["O", "8j", 0.0409, 0.2539, 0.3241]], "relaxed_in": "r²SCAN+U (U = 1 eV on Cr)", "starting_structure": "a calculated one from the Alexandria database"}, "values": {"filled_shells": {"Rb 4p": {"electrons_per_atom": 6.0, "centre_eV": -10.51, "lower_mark_eV": -10.6, "upper_mark_eV": -10.5}, "Cr 3d": {"electrons_per_atom": 3.9, "centre_eV": -5.76, "lower_mark_eV": -6.8, "upper_mark_eV": -3.2}, "Hf 5d": {"electrons_per_atom": 1.7, "centre_eV": -5.5, "lower_mark_eV": -6.9, "upper_mark_eV": -2.8}, "O 2p": {"electrons_per_atom": 4.7, "centre_eV": -4.51, "lower_mark_eV": -6.5, "upper_mark_eV": -2.8}}, "states_at_the_fermi_level_per_eV_per_atom": 0.24, "mean_states_per_eV_per_atom_in_ranges_from_the_fermi_level": {"−1.5 to 0 eV": 0.056, "−0.3 to 0 eV": 0.26, "0 to 0.3 eV": 0.38, "0 to 1.5 eV": 0.35}, "shares_at_the_fermi_level_percent": {"Cr 3d": 51, "O 2p": 38, "Hf 5d": 6, "the rest": 5}, "states_at_the_fermi_level_per_eV_per_atom_of_its_element": {"Cr 3d": 0.74, "Hf 5d": 0.16, "O 2p": 0.14}}, "ground_state": {"method": "r²SCAN+U", "program": "our DFT code", "energy_above_hull_meV_per_atom": 67, "magnetic_order": "ferromagnetic", "kind_of_order_is_decided_in_this_method": false}, "notes_on_the_results": {"notes": ["Within 1.5 eV of the Fermi level the density of states, per eV and atom and averaged over about 0.1 eV, is highest (0.65) at the upper end of that range. Unaveraged, it is under 0.002, as in a gap or a very light band, from about −2.47 to −0.42 eV.", "The remaining notes are on the crystal's structure and ground state.", "The magnetic order is undecided, since the lowest states are too close to rank with confidence.", "The electrons with a U may settle in several states, and this is the lowest that a search found in this cell.", "The ground state's Fermi level lies about 0.4 eV above a gap of about 2.1 eV, with 1 electron between them for every 12 atoms.", "The crystal comes out as a metal with its U, which suits insulators: a U favours moments, and an order of charges or orbitals that would open a gap can be missed."]}, "run_times": {"this_property": ["Our DFT code, r²SCAN+U single point with density of states (12 atoms, 320 k-points, 1,568-point k-mesh for the density of states, spin-polarised): 2.9 min on 16 vCPUs (Intel Xeon)."]}}